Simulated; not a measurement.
{"formula": "CaV2O6", "space_group": "Pmn2_1", "property": "orbital make-up of the electronic states", "method": {"name": "r²SCAN, with Löwdin's projections of the states", "program": "our DFT code", "known_error": "In our tests on 61 crystals, our DFT code and VASP agreed within 0.05 eV on a centre and 1 point on a share nine times in ten, but another choice of orbitals often changes a share by 10 to 60% of itself, and typically moves a centre by 0.1 eV, or by 0.3 for an early metal's d and 0.7 for a metal's p."}, "notes": ["Our DFT code projects the states on free atoms' orbitals, made orthogonal by Löwdin's method, and our own script averages over energy, so counts and shares are approximate.", "A shell's centre is the mean energy of the middle 80% of its filled states, over all its element's atoms, and its marks are the means around their 10% and 90% points. Its count includes its share of the bonds, so a formally empty shell has one too.", "What a shell has below the lowest energy that is counted, as in the 2s bands of N, O and F, is left out, so its count can be short.", "Energies are from the valence-band top, and states are counted down to −12 eV. A shell may have gaps between its marks, so its centre is a mean and needn't be a level. Weight in a distant band can pull a mark far out, and the centre too.", "The shares of the highest filled and the lowest empty state are means over any states that are degenerate with them. Those within 0.3 eV can differ, since a flatter band nearby can outweigh that state.", "The rest of the states lies in shells that aren't named, such as most elements' outer s, or in no orbital, as between the atoms. Most metals' empty p shells aren't projected on, so their neighbours' counts and shares take in part of that weight.", "The empty d shell of Ca is projected on for the shares, and not for the counts.", "The d shell of Ca is wide enough to take in part of the neighbours' states, so its weight in the filled states can be too high.", "The remaining notes are on the crystal's structure and ground state.", "In our tests on thirteen oxides of pentavalent V, the gap in r²SCAN was from 13% narrower than the measured one to 30% wider, and more often wider."], "structure": {"cell": {"a": 6.465, "b": 6.108, "c": 6.136}, "sites": [["Ca", "2a", 0, 0.1577, 0], ["V", "4b", 0.2493, 0.7, 0.0089], ["O", "2a", 0, 0.2473, 0.6306], ["O", "2a", 0, 0.7733, 0.1224], ["O", "4b", 0.2429, 0.1303, 0.2984], ["O", "4b", 0.242, 0.45, 0.9119]], "relaxed_in": "r²SCAN", "starting_structure": "a calculated one from the Alexandria database"}, "values": {"filled_shells": {"V 3d": {"electrons_per_atom": 2.9, "centre_eV": -3.23, "lower_mark_eV": -4.3, "upper_mark_eV": -1.7}, "O 2p": {"electrons_per_atom": 4.8, "centre_eV": -2.23, "lower_mark_eV": -4.1, "upper_mark_eV": -0.6}}, "shares_within_0.3_eV_of_the_valence_band_top_percent": {"O 2p": 97, "V 3d": 1, "the rest": 1}, "shares_within_0.3_eV_of_the_conduction_band_bottom_percent": {"V 3d": 77, "O 2p": 18, "Ca 3d": 3, "the rest": 3}, "shares_of_the_highest_filled_state_percent": {"O 2p": 98, "Ca 3d": 1, "the rest": 1}, "shares_of_the_lowest_empty_state_percent": {"V 3d": 79, "O 2p": 15, "Ca 3d": 4, "the rest": 2}}, "ground_state": {"method": "r²SCAN", "program": "our DFT code", "energy_above_hull_meV_per_atom": 72, "magnetic_order": "none"}, "notes_on_the_results": {"notes": ["The remaining notes are on the crystal's structure and ground state.", "The crystal lies 72 meV per atom above another structure of this formula, one from the Materials Project in space group C2/m."]}, "run_times": {"this_property": ["Our DFT code, r²SCAN single point with density of states, 2 runs (18 atoms, 4×4×4 k-mesh, 9×9×9 k-mesh for the density of states): 36 to 37 s each on 16 vCPUs (AMD EPYC).", "Of these, the runs added for the analysis of the shells (methods run: r²SCAN) used 9.9 vCPU-minutes.", "Of these, the runs added for the analysis of the band edges (methods run: r²SCAN) used 9.6 vCPU-minutes.", "A calculation may also rest on runs that weren't added for it."]}}